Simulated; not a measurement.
{"material": "amorphous Sb₅S₇₃Te₂₂", "family": "infrared chalcogenide glasses", "design": {"base": "S", "second": "Sb", "second_percent": 5, "third": "Te", "third_percent": 22, "fourth": null, "fourth_percent": 0}, "nominal_atomic_percent": {"S": 73.0, "Sb": 5.0, "Te": 22.0}, "method": "One cell of this glass, which learned potentials quenched from the melt and DFT then relaxed. One cell's values scatter about the glass's. The melts were cooled under a load, which was chosen to bring six trial glasses near their measured densities. So fast a quench leaves more disorder than a real glass has, and the composition may really crystallise or unmix. VASP then calculated the cells in r²SCAN+rVV10 at one k-point, without spin. A cell counts as relaxed if no force is over 0.15 eV/Å. A learned potential proposes how the ions follow a strain or a field, and directions in which it slides are pinned. That can leave one cell's modulus a fifth too high. The moduli are Voigt's averages, an upper bound. Neighbours are counted within 0.4 Å of the sum of their covalent radii but not across four-membered rings, and their means are over the atoms. The mean bond length averages each kind of bond's median. The formation energy is from the elements' crystals and molecules, whose runs had their own cutoff and k-meshes, with no correction. The electrons' responses are plain r²SCAN's. The spectrum is of independent electrons on a finer mesh, with the empty bands raised by HSE06's shift. Tauc's line is fitted where α is 100,000 to 400,000 per cm. The index is at 1550 nm, from that spectrum alone. The index leaves out the defects' absorption, below the Tauc gap or under 0.25 eV in r²SCAN. A nearly gapless cell's index can be a fifth from the others'.", "check_against_measurements": {"summary": "Against measurements on chalcogenide films and glasses, this method's mean error, and its root-mean-square error in a change, were: density 3% low and 4% (32 cases, and 1 with no value); Young's modulus 14% low and 20% (32 cases); index 7% high and 11% (18 cases); dielectric constant κ 4% high and 24% (8 cases, and 2 with no value); Tauc gap 22% low and 29% (27 cases). Over amorphous materials of all sorts, they were 1% high and 2% for 50 bond lengths, and 1% high and 13% for 53 coordination numbers. Between like materials the Tauc gap did no better than predicting no change. There were too few cases to judge dielectric constant κ. No formation energy or thermal conductivity was compared.", "properties": {"density": {"bar": "met", "least_change_taken_as_resolved": "10%"}, "Young's modulus": {"bar": "missed, with an error in a change of 20%, against a bar of 13% and 44% for predicting no change", "least_change_taken_as_resolved": "22%"}, "refractive index": {"bar": "missed, with an error in a change of 11%, against a bar of 3.5% and 22% for predicting no change", "least_change_taken_as_resolved": "13%"}, "mean bond length": {"bar": "missed, with an error in a change of 2.7% among films, against a bar of 2% and 22% for predicting no change", "least_change_taken_as_resolved": "4%"}, "mean coordination number": {"bar": "missed, with an error in a change of 13% (15% among films), against a bar of 10% and 69% for predicting no change", "least_change_taken_as_resolved": "17%"}}, "failed": {"Tauc gap, between like materials": "an error in a change of 29%, against a bar of 9% and 24% for predicting no change"}}, "atoms_in_the_cell": {"S": 74, "Sb": 6, "Te": 22}, "density_g_per_cm3": 3.402, "youngs_modulus_gpa": 13.815, "mean_coordination": 2.216, "mean_bond_length_angstrom": 2.36, "formation_energy_ev_per_atom": 0.081, "bulk_modulus_gpa": 12.681, "shear_modulus_gpa": 5.239, "failures": [], "structure_from_the_learned_potential": {"cubic_cell_side_angstrom": 14.181, "positions_angstrom": {"S": [[0.384, 6.92, 0.631], [6.643, 4.282, 9.318], [8.451, 9.883, 3.059], [5.187, 12.355, 7.889], [2.293, 11.907, 0.678], [11.987, 8.152, 7.386], [0.872, 14.08, 10.714], [4.66, 6.756, 0.302], [4.394, 2.225, 7.427], [11.745, 12.314, 11.868], [4.239, 5.372, 3.611], [11.176, 8.459, 11.29], [11.206, 5.651, 0.59], [13.076, 9.327, 6.125], [11.414, 6.44, 11.214], [9.607, 5.959, 7.93], [2.527, 10.92, 9.191], [8.811, 13.623, 10.93], [10.963, 1.243, 5.8], [0.137, 4.505, 2.996], [13.226, 12.217, 4.412], [9.57, 3.174, 12.558], [6.224, 1.339, 7.054], [10.341, 7.382, 1.055], [2.702, 7.129, 11.664], [9.77, 10.693, 14.067], [7.568, 7.059, 12.17], [1.364, 0.773, 4.004], [7.951, 11.785, 11.173], [7.051, 11.01, 2.242], [13.405, 12.731, 7.691], [4.293, 10.71, 3.871], [6.891, 0.448, 2.055], [12.093, 12.481, 6.095], [10.111, 0.522, 7.561], [12.901, 5.921, 9.897], [12.718, 1.901, 12.099], [1.148, 8.354, 11.309], [1.058, 6.242, 2.513], [10.989, 12.306, 13.772], [12.63, 4.758, 4.116], [10.338, 13.994, 2.327], [11.621, 3.445, 12.826], [6.691, 7.968, 10.598], [8.748, 9.479, 7.555], [0.68, 1.462, 7.788], [11.286, 1.314, 9.038], [8.688, 2.848, 0.192], [4.736, 3.27, 0.466], [1.84, 0.276, 8.874], [10.122, 3.094, 5.44], [9.071, 5.512, 3.442], [2.849, 7.36, 8.423], [10.63, 3.212, 9.446], [8.361, 12.464, 5.1], [0.874, 6.627, 5.914], [9.638, 11.198, 4.283], [14.044, 8.04, 4.824], [13.785, 2.228, 0.928], [2.241, 10.936, 4.025], [7.025, 9.747, 6.457], [7.55, 0.624, 9.857], [12.366, 9.084, 12.891], [11.985, 9.908, 2.588], [4.289, 2.036, 3.909], [13.254, 0.766, 13.784], [2.112, 11.269, 6.005], [6.062, 0.308, 13.087], [2.886, 11.861, 12.896], [2.755, 7.374, 6.37], [11.713, 7.949, 2.562], [4.779, 12.673, 4.147], [13.187, 11.205, 9.0], [6.624, 4.426, 5.84]], "Sb": [[4.898, 4.644, 7.653], [11.8, 4.827, 7.903], [8.331, 0.326, 0.041], [9.827, 7.693, 6.152], [5.742, 3.642, 2.648], [8.036, 3.176, 7.504]], "Te": [[13.941, 10.962, 1.204], [1.546, 4.956, 12.262], [1.678, 8.98, 0.753], [0.933, 9.181, 8.843], [6.661, 7.232, 6.072], [4.948, 9.517, 11.523], [2.909, 14.124, 12.044], [3.633, 13.28, 6.262], [13.333, 0.126, 3.136], [1.344, 3.886, 8.202], [10.653, 4.126, 2.607], [3.043, 0.823, 2.245], [6.147, 5.27, 13.113], [4.65, 10.007, 8.081], [8.663, 0.495, 3.749], [2.083, 2.974, 0.572], [6.235, 2.052, 11.449], [2.925, 3.44, 10.41], [5.571, 8.975, 14.161], [13.732, 10.876, 12.008], [5.747, 7.218, 3.375], [7.488, 11.54, 13.705]]}}, "structure_relaxed_by_dft": {"cubic_cell_side_angstrom": 14.236, "positions_angstrom": {"S": [[0.409, 7.089, 0.502], [6.321, 4.33, 9.137], [8.609, 10.196, 2.902], [5.242, 12.336, 7.774], [2.746, 11.958, 0.538], [11.843, 7.955, 7.333], [1.07, 13.992, 10.851], [4.516, 7.274, 0.61], [4.98, 1.601, 7.413], [11.827, 12.651, 11.921], [4.093, 5.424, 3.519], [11.292, 8.312, 11.341], [11.254, 6.072, 0.542], [13.207, 9.121, 6.383], [11.987, 6.367, 11.29], [9.609, 5.996, 8.027], [2.702, 10.664, 9.178], [8.507, 14.004, 10.799], [11.006, 1.355, 6.032], [13.954, 4.9, 3.036], [13.22, 11.84, 5.017], [9.681, 3.314, 12.6], [6.836, 1.3, 6.613], [10.438, 7.747, 1.225], [2.687, 6.845, 11.709], [9.553, 10.777, 13.544], [7.575, 6.668, 12.801], [1.353, 0.554, 4.312], [7.514, 12.212, 10.943], [7.19, 11.344, 2.098], [13.514, 12.228, 8.397], [4.452, 10.796, 3.701], [6.904, 0.663, 2.105], [12.232, 12.308, 6.783], [10.253, 0.683, 7.83], [13.213, 6.02, 9.712], [12.784, 1.881, 12.588], [1.242, 8.211, 11.347], [0.895, 6.417, 2.434], [10.886, 12.343, 13.678], [12.205, 5.533, 3.963], [10.343, 0.304, 2.397], [11.708, 3.526, 13.038], [7.059, 7.401, 11.011], [8.841, 9.537, 7.082], [0.617, 0.91, 7.792], [11.482, 1.497, 9.265], [8.669, 3.258, 0.157], [4.15, 2.848, 0.679], [1.947, 14.218, 8.936], [10.091, 3.166, 5.602], [8.742, 5.493, 3.14], [3.069, 7.004, 8.439], [10.794, 3.388, 9.624], [8.566, 12.642, 5.079], [1.113, 6.537, 5.825], [9.827, 11.531, 4.041], [14.222, 8.046, 4.981], [13.322, 2.03, 1.547], [2.426, 10.718, 3.933], [7.044, 9.736, 6.085], [7.303, 1.121, 9.92], [12.338, 9.215, 12.841], [12.046, 10.483, 1.965], [4.123, 2.031, 4.057], [12.877, 0.688, 0.071], [2.336, 11.027, 5.961], [6.158, 0.725, 13.215], [3.515, 12.08, 12.883], [2.941, 7.309, 6.413], [11.845, 8.587, 2.577], [4.726, 12.812, 4.012], [13.162, 10.465, 9.419], [6.772, 4.36, 5.732]], "Sb": [[4.77, 4.145, 7.28], [11.829, 4.895, 7.869], [8.454, 0.753, 0.174], [9.691, 7.472, 5.98], [5.5, 3.583, 2.6], [8.206, 3.27, 7.654]], "Te": [[14.235, 11.288, 0.844], [1.539, 4.72, 12.184], [1.782, 9.105, 0.578], [1.326, 8.833, 8.908], [6.596, 6.954, 5.991], [5.328, 9.192, 11.466], [3.135, 0.085, 12.118], [3.538, 13.159, 6.172], [13.411, 13.891, 3.751], [1.121, 3.372, 7.907], [10.585, 4.422, 2.427], [2.914, 0.919, 2.294], [5.644, 5.403, 13.66], [5.16, 9.956, 7.761], [8.625, 0.696, 3.863], [1.431, 2.846, 1.007], [6.11, 2.528, 11.653], [2.718, 3.287, 10.162], [5.875, 9.407, 14.116], [13.786, 11.061, 12.025], [5.589, 7.255, 3.206], [7.405, 11.923, 13.52]]}}, "run_times": ["melt and quench on a learned NEP in LAMMPS, and an anneal on PET-MAD-S 1.6, 6 runs (98 to 102 atoms): 759 to 841 s each on 4 vCPUs (Intel Xeon).", "r²SCAN+rVV10 relaxation in VASP, 6 runs (98 to 102 atoms): 706 to 2,026 s each on 16 vCPUs (AMD EPYC, Intel Xeon).", "r²SCAN response to a field in VASP, 2 runs (98 atoms): 1,301 to 3,165 s each on 16 vCPUs (AMD EPYC, Intel Xeon).", "r²SCAN+rVV10 force constants in VASP, with no result: 358 s on 16 vCPUs (Intel Xeon).", "r²SCAN+rVV10 elastic constants in VASP, 6 runs (98 to 102 atoms): 1,187 to 3,129 s each on 16 vCPUs (AMD EPYC, Intel Xeon).", "HSE06 levels in VASP, 4 runs (98 to 102 atoms): 152 to 204 s each on 16 vCPUs (AMD EPYC, Intel Xeon).", "r²SCAN optical spectrum in VASP, 4 runs (98 to 102 atoms): 485 to 990 s each on 16 vCPUs (AMD EPYC, Intel Xeon).", "r²SCAN response to a field in VASP, with no result, 2 runs: 80 to 83 s each on 16 vCPUs (Intel Xeon).", "r²SCAN+rVV10 force constants in VASP (98 atoms): 704 s on 16 vCPUs (AMD EPYC)."]}